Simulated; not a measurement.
{"formula": "Mg5Pt3", "space_group": "I4/mcm", "property": "plasma frequency and Fermi velocity", "method": {"name": "r²SCAN", "program": "The DFT code and BoltzTraP2 26.3.1", "known_error": "In our tests on 28 metals, its plasma frequencies missed the measured ones by 13% in the median and were mostly too high, most of all in the magnets Fe and FeSn, at 1.7 and 2.6 times the measured."}, "notes": ["BoltzTraP2 interpolated the bands from 1292 irreducible k-points. The sums over the Fermi surface are at 300 K, without spin–orbit coupling. The plasma frequency is Drude's, unscreened. All electrons are taken to have one mean free path λ, which isn't calculated. Correlations that make electrons heavier are left out."], "values": {"plasma_frequency_eV": 4.92, "rms_fermi_velocity_1e5_m_per_s": 6.98, "resistivity_times_mean_free_path_1e-16_ohm_m2": 15.1, "lowest_plasma_frequency_eV": 4.79, "highest_plasma_frequency_eV": 5.15, "resistivity_times_mean_free_path_along_best_axis_1e-16_ohm_m2": 14.3, "resistivity_times_mean_free_path_along_worst_axis_1e-16_ohm_m2": 15.5}, "structure": {"cell": {"a": 10.234, "c": 5.314}, "sites": [["Mg", "4b", 0, 0.5, 0.25], ["Mg", "16k", 0.0784, 0.2173, 0], ["Pt", "4a", 0, 0, 0.25], ["Pt", "8h", 0.1615, 0.6615, 0]], "relaxed_in": "r²SCAN", "starting_structure": "a guess, made by putting other elements into another crystal's structure, and relaxing or resizing it with learned potentials"}, "ground_state": {"method": "r²SCAN", "program": "dft", "energy_above_hull_meV_per_atom": 47, "magnetic_order": "none"}, "notes_on_the_results": {"notes": ["The plasma frequency is 4.79 eV in the ab plane and 5.15 along c, with a root mean square of 4.92. On their own k-mesh, these sums have 0.33 states per eV and atom at the Fermi level.", "The resistivity times λ is 15.5 × 10⁻¹⁶ Ω m² in the ab plane and 14.3 along c, with a harmonic mean of 15.1.", "The remaining notes are on the crystal's structure and ground state.", "Another structure of this formula, one from Alexandria in space group C2/m, lies 5 meV per atom below the crystal."]}, "run_times": {"this_property": ["r²SCAN single point with band energies, 10 runs (16 atoms, 160 k-points): from 9 s (bands at 42 k-points) to 71 s (bands at 646 k-points) on 16 vCPUs (Intel Xeon), summing to 6.7 min.", "BoltzTraP2, band interpolation and Boltzmann transport, 5 runs (16 atoms, 8 bands): from 4 s (42 irreducible k-points) to 13 s (1,292 irreducible k-points) on 4 vCPUs (AMD EPYC), summing to 37 s.", "Together these used 1.8 vCPU-hours."]}}